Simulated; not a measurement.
{"formula": "TiCrRhAl", "space_group": "F-43m", "property": "band gap", "method": {"name": "HSE06, without phonons or spin–orbit coupling", "program": "dft", "known_error": "In our tests HSE06 and r²SCAN disagreed on which magnets are half-metals, as on Co₂MnSi and Co₂FeSi, and we have no test of one spin's gap against measurement."}, "notes": ["HSE06 exaggerates a metal's splitting of the spins, and can make a half-metal of one that really has no such gap, or no moments.", "The remaining notes are on the crystal's structure and ground state.", "r²SCAN puts the magnetic metals Cr, Fe and Co too low in energy beside many of their compounds, so one that has been made can seem unstable, most of all where that element is among its competing phases.", "r²SCAN can give a metal moments that are too large, or that the real one lacks, and can choose the wrong order."], "caution": "Some of these results are doubtful; see the notes after them.", "structure": {"cell": {"a": 6.079}, "sites": [["Ti", "4a", 0, 0, 0], ["Cr", "4c", 0.25, 0.25, 0.25], ["Rh", "4d", 0.75, 0.75, 0.75], ["Al", "4b", 0.5, 0.5, 0.5]], "relaxed_in": "r²SCAN", "starting_structure": "a calculated one from the Open Quantum Materials Database"}, "values": {"band_gap_eV": 0.0, "gap_of_one_spin_eV": 1.54}, "ground_state": {"method": "r²SCAN", "program": "dft", "energy_above_hull_meV_per_atom": 80, "band_gap_eV": 0.0, "magnetic_order": "ferromagnetic", "kind_of_order_is_decided_in_this_method": false}, "notes_on_the_results": {"notes": ["It is a half-metal in HSE06: the minority spin has a gap of 1.54 eV, with the Fermi level about 1.4 eV above the gap's lower edge.", "HSE06's result is from a start with a U on the d or f orbitals (but none in the result), which ends 13 meV per atom below the usual start, with no atom moved.", "The moments change markedly in HSE06: one on Cr is 3.48 μB, against 1.50 μB in r²SCAN.", "In a metal a hybrid usually overstates the moments of d electrons, so the larger moment needn't be the right one.", "In r²SCAN it isn't a half-metal.", "The remaining notes are on the crystal's structure and ground state.", "The magnetic order is undecided, since the lowest states are too close to rank with confidence.", "A distortion to a lower symmetry shifts atoms by up to 0.06 Å, which is averaged out in the structure that is given."]}, "run_times": {"this_property": ["HSE06 single point with band energies, 2 runs (8 atoms, 196 k-points, bands at 8 k-points, spin-polarised): 96 s to 1.9 min each on 16 vCPUs (AMD EPYC).", "HSE06 single point (8 atoms, 196 k-points, spin-polarised): 51 s on 16 vCPUs (AMD EPYC).", "Together these used 70 vCPU-minutes."]}}